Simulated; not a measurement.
{"material": "amorphous TiO₂", "defect": "Cr in place of Ti", "method": "These results are calculated by density functional theory, in the hybrid HSE06 unless a key names another functional. The film is modelled by 6 periodic cells, with no surface, which were chosen from 8 for a low energy and a wide gap. First the learned potential PET-MAD-S 1.6 quenched them from the melt at about 50 K/ps, with springs to keep hot anions from pairing. r²SCAN then aged each by keeping whichever of over 100 local disturbances lowered it, and r²SCAN+rVV10 relaxed it to zero stress. Plain r²SCAN then relaxed its atoms once more. Each site is a random Ti atom of a cell. The film only relaxes about the defect, and isn't melted or annealed with it, so an impurity that was there during growth may be bonded otherwise. Our plane-wave PAW DFT code relaxed each charge at fixed volume and spin, first in r²SCAN (500 eV) from distorted starts and from the neighbouring charges' structures, and then in HSE06 (450 eV) from the best of those, at Γ. Spin–orbit coupling and zero-point motion are left out. Charged cells have Kumagai and Oba's correction, and vertical levels that of Gake et al., both in our own code, with the film's dielectric constants from perturbation theory in r²SCAN, at Γ in one to three of its cells.", "known_error": "In our tests, mostly on vacancies, H and main-group guests in oxides and nitrides, a site's thermodynamic level in HSE06 moved by 0.05 eV in VASP at the same structures (root mean square), by 0.2 in a cell four times as large, and by 0.2 with 60% more starts, which moved a mean of six sites by 0.1. Most hardly moved, and a few by 1 eV or more. Those starts moved HSE06's vertical levels by 0.4 eV, and formation energies in both HSE06 and r²SCAN by 0.2, apart from two sites in Si₃N₄. Where we compared them, HSE06's gaps of such cells lay from about 1.5 eV under measured ones (SiO₂ and AlN) to about 1 over (Nb₂O₅), so whether a level near an edge is in a real film's gap isn't settled.", "check_against_measurements": "In HSE06, eleven vertical levels in amorphous oxides were 0.9 eV from measured absorption, photoemission and detrapping energies (root mean square), which misses our bar of 0.6, though an absorption also has the attraction that these leave out. The error in a change was 1.2 eV, against 2.1 for predicting none. HSE06's thermodynamic levels in two silicate glasses failed against redox potentials in melts: under 80% of pairs were in order, and changes were worse than predicting none. A melt compensates each charge and these cells don't, and the errors follow the defect's charge, by about 1 eV for each unit.", "definitions": "A level is the Fermi level at which two relaxed charges are equal in energy, whatever barrier lies between them. A vertical level keeps the atoms of its first charge, and has no attraction between electron and hole. Each method's edges are its own highest filled and lowest empty levels of the same cell with nothing added. They can be tail states, and they and the film's own traps can lie on the miscoordinated atoms that a fast quench leaves. U is the level at which a charge gains an electron less that at which it loses one. It is given only at sites where every carrier is on or beside the defect, and the spin on the Cr changes in both steps with no bond between anions made or broken, so its mean needn't be the difference of the mean levels. A carrier counts as spread if under about half of it lies in a sphere of 15 atoms' volume. So small a cell can't hold a shallow, hydrogen-like state. A state with no unpaired electron is spin-restricted. Each method has its own state of each charge, which is the lowest that it found, except that one with a spread carrier has to be 0.7 eV lower to count, and one with a carrier trapped elsewhere 0.5 eV. Charges that weren't tried can be lower, as the film itself can trap further carriers. A bond is any contact within 0.45 Å of the covalent radii's sum that no third atom bridges at over 80°. Formation energies have the Fermi level at the method's own valence edge, and exchange atoms with bcc Cr and ω-Ti. They leave out what the glass itself gained, where undoing the defect shows a gain. If the Cr held all the change, its formal valence would be the charge plus 4. An atom's spin or share is that in its Voronoi cell.", "charges_tried": ["+2", "+1", "0", "−1", "−2"], "site": "4 of 6", "place_angstrom": [9.33, 1.34, 7.91], "bonds_of_the_Ti_that_was_there_in_r2scan": "O at 1.73, O at 1.83, O at 1.95, O at 1.99, O at 2.11, O at 2.41 Å", "the_host_cells_atoms_by_number_of_bonds_in_r2scan": {"O": {"2": 16, "3": 46, "4": 10}, "Ti": {"4": 2, "5": 7, "6": 22, "7": 5}}, "structure_before_relaxing_made_from_the_r2scan_host": {"lattice_angstrom": [[10.589, 0.21, 0.247], [0.209, 10.843, 0.093], [0.248, 0.098, 10.787]], "positions_angstrom": {"O1": [4.36, 4.48, 0.69], "O2": [4.4, 3.55, 3.91], "O3": [6.6, 5.68, 9.8], "O4": [8.26, 1.69, 6.59], "O5": [0.23, 1.23, 9.55], "O6": [7.53, 3.65, 0.26], "O7": [5.27, 7.75, 9.95], "O8": [6.3, 8.4, 4.4], "O9": [2.71, 1.0, 9.96], "O10": [9.65, 1.86, 1.42], "O11": [5.15, 6.38, 3.42], "O12": [9.17, 4.1, 5.79], "O13": [9.73, 1.47, 4.36], "O14": [2.16, 7.64, 7.29], "O15": [6.7, 1.44, 4.33], "O16": [5.92, 8.26, 1.43], "O17": [1.65, 4.91, 0.65], "O18": [1.21, 3.0, 5.16], "O19": [9.97, 8.36, 7.82], "O20": [5.02, 11.01, 8.32], "O21": [1.53, 2.36, 2.55], "O22": [9.52, 4.67, 0.93], "O23": [6.15, 6.33, 6.13], "O24": [5.36, 10.74, 5.59], "O25": [3.48, 8.51, 4.7], "O26": [8.58, 3.46, 3.26], "O27": [1.55, 10.95, 1.4], "O28": [8.72, 2.81, 9.04], "O29": [8.7, 8.13, 2.75], "O30": [2.65, 4.91, 3.05], "O31": [4.94, 8.17, 7.07], "O32": [1.84, 6.01, 9.26], "O33": [10.25, 10.26, 3.14], "O34": [4.23, 5.68, 8.46], "O35": [10.91, 2.48, 7.53], "O36": [5.1, 2.55, 6.89], "O37": [10.17, 9.68, 0.49], "O38": [9.34, 7.13, 9.93], "O39": [0.26, 6.91, 0.8], "O40": [6.67, 3.71, 5.25], "O41": [6.74, 1.2, 0.63], "O42": [2.88, 9.31, 10.65], "O43": [2.73, 1.71, 7.47], "O44": [11.11, 8.79, 5.41], "O45": [5.82, 2.89, 9.52], "O46": [7.45, 5.16, 7.65], "O47": [3.3, 1.69, 4.91], "O48": [8.9, 10.67, 8.82], "O49": [8.42, 9.99, 5.31], "O50": [7.3, 6.3, 1.31], "O51": [4.2, 1.84, 1.37], "O52": [4.95, 10.31, 0.23], "O53": [2.67, 10.22, 6.71], "O54": [0.58, 3.67, 9.79], "O55": [10.02, 5.3, 8.28], "O56": [1.89, 4.13, 7.5], "O57": [6.98, 10.3, 2.7], "O58": [10.8, 6.26, 3.55], "O59": [3.26, 3.32, 9.47], "O60": [7.68, 5.84, 3.73], "O61": [0.97, 5.72, 5.89], "O62": [1.43, 8.18, 2.59], "O63": [10.82, 11.07, 6.74], "O64": [1.62, 10.93, 4.31], "O65": [6.15, 3.85, 2.23], "O66": [8.93, 6.74, 6.02], "O67": [0.88, 9.55, 8.85], "O68": [3.35, 6.85, 1.35], "O69": [7.35, 7.69, 8.48], "O70": [3.64, 5.91, 5.79], "O71": [7.95, 9.17, 10.67], "O72": [3.68, 9.83, 2.31], "Ti73": [6.67, 10.25, 0.93], "Ti74": [4.72, 7.19, 5.14], "Ti75": [4.5, 4.93, 2.55], "Ti76": [3.33, 4.97, 10.17], "Ti77": [10.54, 7.0, 5.12], "Ti78": [0.19, 1.1, 2.45], "Ti79": [3.29, 0.39, 0.86], "Ti80": [7.06, 7.41, 10.6], "Ti81": [7.59, 5.26, 5.56], "Ti82": [10.26, 8.7, 2.05], "Ti83": [9.67, 3.01, 10.75], "Ti84": [5.87, 6.61, 8.03], "Ti85": [2.47, 3.14, 3.86], "Ti86": [4.48, 9.92, 6.96], "Ti87": [1.69, 1.22, 5.97], "Ti88": [2.62, 5.83, 7.33], "Ti89": [1.63, 6.22, 1.99], "Ti90": [8.24, 2.57, 4.84], "Ti91": [4.11, 8.37, 0.59], "Ti92": [1.15, 9.03, 7.07], "Ti93": [7.24, 4.03, 9.18], "Ti94": [2.43, 9.41, 3.56], "Ti95": [5.74, 2.72, 0.76], "Ti96": [8.95, 6.79, 8.0], "Ti97": [1.48, 10.5, 10.35], "Ti98": [6.82, 10.24, 4.49], "Ti99": [10.8, 4.31, 6.84], "Ti100": [9.6, 9.2, 9.55], "Ti101": [10.9, 5.87, 10.48], "Ti102": [1.59, 2.42, 8.87], "Ti103": [5.2, 2.29, 5.07], "Ti104": [4.44, 1.93, 8.4], "Ti105": [7.01, 7.44, 2.92], "Ti106": [10.11, 10.49, 5.02], "Ti107": [7.96, 4.62, 2.05], "Cr108": [9.33, 1.34, 7.91]}}, "gap_in_hse06_ev": 4.23, "gap_in_r2scan_ev": 2.96, "levels": [{"charges": "+2/+1", "above_valence_edge_in_hse06_ev": 1.24, "below_conduction_edge_in_hse06_ev": 3.0, "above_valence_edge_in_r2scan_ev": 0.99}, {"charges": "+1/0", "above_valence_edge_in_hse06_ev": 1.78, "below_conduction_edge_in_hse06_ev": 2.46, "above_valence_edge_in_r2scan_ev": 1.41}, {"charges": "0/−1", "above_valence_edge_in_hse06_ev": 2.3, "below_conduction_edge_in_hse06_ev": 1.94, "above_valence_edge_in_r2scan_ev": 1.94}, {"charges": "−1/−2", "above_valence_edge_in_hse06_ev": 3.45, "below_conduction_edge_in_hse06_ev": 0.78, "above_valence_edge_in_r2scan_ev": 2.9, "notes_on_hse06": ["Here a carrier lies mainly on the film's atoms beyond the defect's first neighbours at charge −2, in a trap that the film has anyway or that the defect made."]}], "vertical_levels": [{"from_charge": "+2", "to_charge": "+1", "above_valence_edge_in_hse06_ev": 2.29, "below_conduction_edge_in_hse06_ev": 1.95}, {"from_charge": "+1", "to_charge": "+2", "above_valence_edge_in_hse06_ev": 0.04, "below_conduction_edge_in_hse06_ev": 4.19}, {"from_charge": "+1", "to_charge": "0", "above_valence_edge_in_hse06_ev": 2.91, "below_conduction_edge_in_hse06_ev": 1.33}, {"from_charge": "0", "to_charge": "+1", "above_valence_edge_in_hse06_ev": 0.66, "below_conduction_edge_in_hse06_ev": 3.57}, {"from_charge": "0", "to_charge": "−1", "above_valence_edge_in_hse06_ev": 3.74, "below_conduction_edge_in_hse06_ev": 0.49}, {"from_charge": "−1", "to_charge": "0", "above_valence_edge_in_hse06_ev": 1.11, "below_conduction_edge_in_hse06_ev": 3.12}], "u_by_charge_in_hse06_ev": {"+1": 0.54, "0": 0.52}, "states_in_hse06": [{"charge": "+2", "unpaired_electrons": 0, "lowest_of_the_charges_tried_at_fermi_levels": "below 1.24 eV", "formation_energy_in_r2scan_ev": 1.37, "correction_included_in_hse06_ev": 0.11, "bonds_of_the_added_Cr": "O at 1.55, O at 1.59, O at 1.77, O at 1.88, O at 2.06 Å", "other_minima": [{"uncorrected_energy_over_this_in_hse06_ev": 0.55, "unpaired_electrons": 2, "carriers": "some trapped elsewhere in the film"}], "unpaired_electrons_tried_in_either_method": [0, 2], "starts": {"HSE06": 3, "r²SCAN": 12}, "largest_force_ev_per_angstrom": 0.013, "relaxed_positions_of_atoms_that_moved_over_0.15_angstrom": {"O4": [8.28, 1.59, 6.75], "O19": [9.85, 8.46, 7.83], "O28": [8.75, 2.67, 8.99], "O38": [9.57, 7.19, 9.91], "O48": [9.07, 10.89, 8.75], "O55": [9.85, 5.24, 8.2], "O68": [3.33, 6.97, 1.45], "O71": [7.94, 9.2, 10.52], "Ti90": [8.26, 2.64, 4.64], "Ti100": [9.67, 9.03, 9.67], "Ti101": [11.04, 5.85, 10.65]}}, {"charge": "+1", "unpaired_electrons": 1, "carriers": "on or beside the defect", "lowest_of_the_charges_tried_at_fermi_levels": "above 1.24 eV and below 1.78 eV", "formation_energy_in_r2scan_ev": 2.36, "correction_included_in_hse06_ev": 0.03, "bonds_of_the_added_Cr": "O at 1.55, O at 1.74, O at 1.85, O at 1.91, O at 1.99 Å", "atoms_with_most_spin": [{"atom": "Cr108", "spin": 1.07}, {"atom": "O4", "spin": -0.18, "from_the_added_atom_angstrom": 1.5, "bonds": "Cr at 1.55, Ti at 2.35 Å"}], "unpaired_electrons_tried_in_either_method": [1], "starts": {"HSE06": 1, "r²SCAN": 8}, "largest_force_ev_per_angstrom": 0.01, "relaxed_positions_of_atoms_that_moved_over_0.15_angstrom": {"O4": [8.29, 1.63, 6.76], "O19": [9.9, 8.5, 7.8], "O38": [9.58, 7.19, 9.86], "O46": [7.18, 4.9, 7.55], "O48": [9.06, 10.85, 8.9], "O55": [9.79, 5.21, 8.16], "Ti84": [5.86, 6.46, 7.97], "Ti90": [8.26, 2.64, 4.64]}}, {"charge": "0", "unpaired_electrons": 2, "carriers": "on or beside the defect", "lowest_of_the_charges_tried_at_fermi_levels": "above 1.78 eV and below 2.30 eV", "formation_energy_in_r2scan_ev": 3.77, "bonds_of_the_added_Cr": "O at 1.67, O at 1.80, O at 1.87, O at 1.95, O at 2.06, O at 2.36 Å", "atoms_with_most_spin": [{"atom": "Cr108", "spin": 1.91}], "unpaired_electrons_tried_in_either_method": [0, 2], "starts": {"HSE06": 2, "r²SCAN": 11}, "largest_force_ev_per_angstrom": 0.032, "relaxed_positions_of_atoms_that_moved_over_0.15_angstrom": {"O24": [5.34, 10.55, 5.61], "O48": [9.01, 10.79, 8.87]}}, {"charge": "−1", "unpaired_electrons": 3, "carriers": "on or beside the defect", "lowest_of_the_charges_tried_at_fermi_levels": "above 2.30 eV and below 3.45 eV", "formation_energy_in_r2scan_ev": 5.72, "correction_included_in_hse06_ev": 0.05, "bonds_of_the_added_Cr": "O at 1.88, O at 1.91, O at 1.92, O at 1.97, O at 2.06, O at 2.10 Å", "atoms_with_most_spin": [{"atom": "Cr108", "spin": 2.75}], "unpaired_electrons_tried_in_either_method": [1, 3], "starts": {"HSE06": 1, "r²SCAN": 9}, "largest_force_ev_per_angstrom": 0.035, "relaxed_positions_of_atoms_that_moved_over_0.15_angstrom": {"O15": [6.61, 1.42, 4.45], "O24": [5.35, 10.51, 5.64], "Ti90": [8.24, 2.49, 5.02], "Cr108": [9.55, 1.36, 8.01]}}, {"charge": "−2", "unpaired_electrons": 2, "carriers": "some trapped elsewhere in the film", "lowest_of_the_charges_tried_at_fermi_levels": "above 3.45 eV", "formation_energy_in_r2scan_ev": 8.62, "correction_included_in_hse06_ev": 0.16, "bonds_of_the_added_Cr": "O at 1.88, O at 1.91, O at 1.92, O at 1.98, O at 2.05, O at 2.10 Å", "atoms_with_most_spin": [{"atom": "Cr108", "spin": 2.75}, {"atom": "Ti87", "spin": -0.86, "from_the_added_atom_angstrom": 3.4, "bonds": "O at 2.00, O at 2.05, O at 2.10, O at 2.12, O at 2.16, O at 2.20, O at 2.25 Å"}], "other_minima": [{"uncorrected_energy_over_this_in_hse06_ev": 0.0, "unpaired_electrons": 4}, {"uncorrected_energy_over_this_in_hse06_ev": 0.2, "unpaired_electrons": 4}], "unpaired_electrons_tried_in_either_method": [0, 2, 4], "starts": {"HSE06": 4, "r²SCAN": 13}, "largest_force_ev_per_angstrom": 0.027, "relaxed_positions_of_atoms_that_moved_over_0.15_angstrom": {"O2": [4.41, 3.71, 3.93], "O18": [1.31, 3.11, 5.12], "O24": [5.34, 10.5, 5.63], "O47": [3.46, 1.73, 4.81], "Ti90": [8.26, 2.49, 5.01], "Ti103": [5.23, 2.44, 5.04], "Cr108": [9.56, 1.35, 8.0]}}]}